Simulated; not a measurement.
{"formula": "CsFeBr4", "space_group": "Pnma", "property": "relaxed structure and formation energy", "method": {"name": "r²SCAN+U+rVV10 (U = 2.5 eV on Fe)", "program": "dft", "known_error": "On oxides and halides with a U in our tests, it missed measured formation enthalpies by 0.03 eV per atom and volumes by 2% on average. Its competing phases and elements may have used one too. Put on one zero, their energies agreed within 0.13 meV per atom in nine of ten, but about one magnetic run in fifty ended in another state."}, "notes": ["The hull is built from a list of measured and predicted phases of these elements, in the same method. Most of those were relaxed by a learned potential and then loosely by DFT, which in a few left the potential's cell as it was.", "The energies of the metals with a U, and of O₂, F₂ and Cl₂, each have a shift that is fitted to measured formation enthalpies.", "A label such as Br1 counts that element's sites, in the structure's order.", "The formation energy is relative to bcc Cs, Fe's fitted energy and solid Br₂.", "A real form can lie above another if it is made at high pressure or temperature. DFT can also misrank two forms, as r²SCAN puts rutile above anatase, and hcp Co above bcc.", "In our tests on five chlorides and bromides, the gap in r²SCAN with a U was up to 1.5 eV too narrow.", "r²SCAN+U+rVV10 can choose the wrong magnetic order, or give one to a crystal that really has none."], "values": {"formation_energy_eV_per_atom": -1.179, "energy_above_hull_meV_per_atom": 11, "band_gap_eV": 2.21, "gap_is_direct": false, "least_direct_gap_eV": 2.31, "density_g_per_cm3": 3.84, "volume_Å3_per_atom": 36.62, "magnetic_order": "antiferromagnetic", "kind_of_order_is_decided_in_this_method": true, "net_moment_μB_per_formula_unit": 0.0, "dimensions_of_bonding": 3, "is_polar": false, "nearest_neighbours_Å": {"Fe–Br": 2.34, "Cs–Br": 3.64}, "neighbours": {"Cs": "10 Br at 3.64 to 4.03 Å [2 more Br at 4.62 Å]", "Fe": "4 Br (1 at 2.34 and 3 at 2.35 Å) [FeBr₄ tetrahedron, angles 105 to 114°]", "Br1": "1 Fe at 2.35 Å and 3 Cs (1 at 3.78 and 2 at 4.03 Å)", "Br2": "1 Fe at 2.34 Å and 1 Cs at 3.64 Å", "Br3": "1 Fe at 2.35 Å and 3 Cs (1 at 3.67, 1 at 3.75 and 1 at 4.01 Å)"}, "lowest_mixture_of_other_formulas": [{"formula": "Cs3Fe2Br9", "space_group": "P6_3/mmc", "share_of_atoms": 0.778, "formation_energy_eV_per_atom": -1.343}, {"formula": "FeBr3", "space_group": "R-3", "share_of_atoms": 0.222, "formation_energy_eV_per_atom": -0.658, "structure_is_from": "the Materials Project"}], "energy_above_that_mixture_meV_per_atom": 11}, "measured": ["Measured at 299 K: a = 12.086 Å, b = 7.427 Å and c = 9.819 Å (Wei et al., Journal of Materials Chemistry C, 2017; COD 7236990). The relaxed volume is 0.3% smaller. In the measured cell, the relaxed fractional coordinates put every atom within 0.21 Å of its measured place.", "Measured: volume 36.72 Å³/atom (299 K, diffraction)."], "structure": {"cell": {"a": 12.092, "b": 7.429, "c": 9.785}, "sites": [["Cs", "4c", 0.1803, 0.25, 0.1784], ["Fe", "4c", 0.0726, 0.25, 0.6918], ["Br", "4c", 0.2345, 0.25, 0.5592], ["Br", "4c", 0.4089, 0.25, 0.9361], ["Br", "8d", 0.0815, -0.002, 0.8369]], "relaxed_in": "r²SCAN+U+rVV10 (U = 2.5 eV on Fe)", "before_relaxation": {"source": "a measured one from the Crystallography Open Database", "space_group": "Pnma", "cell": {"a": 12.086, "b": 7.427, "c": 9.819}, "sites": [["Cs", "4c", 0.1802, 0.25, 0.1709], ["Fe", "4c", 0.0704, 0.25, 0.6944], ["Br", "4c", 0.2227, 0.25, 0.5529], ["Br", "4c", 0.4032, 0.25, 0.9162], ["Br", "8d", 0.0824, 0.0022, 0.8338]]}}, "notes_on_the_results": {"notes": ["DFT reaches this structure both by itself and after a learned potential has taken the relaxation's first steps. No distortion of lower symmetry was looked for, except any that an order of spins or orbitals brings, so the crystal may be unstable against one.", "Another structure of this formula, one built by analogy with a form of CsFeI₄, in space group P2_1/c, lies 10 meV per atom below the crystal. That structure has a formation energy of −1.189 eV per atom and 34.9 Å³ per atom, and is listed with 24 atoms in its primitive cell. On its own mesh of k-points, that structure's gap is 2.2 eV in r²SCAN+U+rVV10 (a full calculation may find another magnetic order, and a gap that differs by about 1 eV).", "Occupations of the d shells' natural orbitals, out of 1 for each spin, with U = 2.5 eV on Fe: Fe, majority 1.00 × 5 and minority 0.28 × 2, 0.25, 0.12 × 2.", "The band gap is indirect, from Γ to the zone-boundary point k = (0, 0.5, 0). The least direct gap lies at the zone-boundary point k = (0, 0, 0.5). Here k is in the reciprocal axes of the conventional cell."]}, "run_times": {"relaxation_and_ground_state": ["r²SCAN+U+rVV10 single point, 19 runs (spin-polarised): from 9 s (24 atoms, 12 k-points, light settings) to 24 s (48 atoms, 9 k-points, light settings) on 16 vCPUs (AMD EPYC), summing to 4.8 min.", "r²SCAN+U+rVV10 single point (24 atoms, 12 k-points, light settings): 22 s on 4 vCPUs (AMD EPYC).", "r²SCAN+U+rVV10 relaxation, 4 runs (24 atoms, spin-polarised): from 28 s (54 k-points, 2 steps) to 73 s (54 k-points, 5 steps) on 16 vCPUs (AMD EPYC), summing to 2.9 min.", "r²SCAN+U+rVV10 single point with band energies, 2 runs (24 atoms, 54 k-points, spin-polarised): 58 s (bands at 19 k-points) and 98 s (bands at 48 k-points) on 16 vCPUs (AMD EPYC).", "Together these used 2.8 vCPU-hours."]}}